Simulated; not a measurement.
{"material": "amorphous Zn₆₂W₂₀Ga₁₈ oxide", "nominal_atomic_percent": {"Ga": 7.23, "O": 59.84, "W": 8.03, "Zn": 24.9}, "how_its_cells_were_made": "The learned potential PET-MAD-S 1.6 cooled 6 melts of about 100 atoms (starting temperature 2300 to 4200 K) at 51 to 93 K/ps, with its pressure corrected to DFT's, to 45% of their starting temperature, and then to 300 K in a few ps. VASP, in r²SCAN+rVV10 without spin, then relaxed each glass's atoms and volume at 0 K. Springs kept the hot anions from pairing. So fast a quench leaves more disorder than a real glass has, and the composition may really crystallise or unmix.", "cell": "Number 3 of 6. One cell's values scatter about the glass's.", "atoms_in_the_cell": {"Ga": 8, "O": 61, "W": 8, "Zn": 25}, "structure": {"method": "A learned potential's quench, last relaxed in r²SCAN+rVV10 by our DFT code.", "cubic_cell_side_angstrom": 10.885, "positions_angstrom": {"Ga": [[6.28, 10.19, 9.34], [7.71, 6.86, 4.81], [2.29, 9.39, 3.45], [0.7, 1.49, 0.01], [10.39, 0.57, 2.92], [9.16, 3.04, 1.38], [1.96, 5.87, 7.9], [6.19, 7.86, 0.36]], "O": [[6.87, 8.49, 9.68], [3.13, 2.98, 3.25], [7.2, 3.45, 5.77], [8.29, 8.48, 6.97], [0.56, 1.74, 1.8], [5.17, 4.43, 0.74], [6.09, 2.61, 3.13], [8.64, 1.39, 7.34], [9.24, 6.37, 5.8], [7.06, 6.35, 0.97], [3.52, 1.56, 8.29], [8.9, 1.33, 1.95], [4.16, 6.63, 3.1], [7.25, 0.53, 10.26], [2.97, 7.45, 8.16], [1.62, 0.05, 10.21], [10.01, 1.15, 10.0], [6.31, 5.58, 9.0], [0.44, 0.79, 7.32], [6.24, 9.08, 1.75], [8.87, 4.26, 2.71], [2.96, 4.95, 9.35], [10.37, 3.43, 6.36], [1.37, 8.06, 10.44], [4.34, 4.1, 5.31], [2.85, 9.87, 7.24], [8.07, 3.25, 10.83], [4.77, 1.43, 5.62], [9.71, 9.3, 10.55], [5.33, 8.42, 7.02], [10.65, 4.06, 0.61], [1.4, 4.81, 4.41], [1.35, 7.8, 3.27], [4.9, 0.01, 3.25], [10.51, 8.88, 5.44], [1.82, 2.92, 10.33], [4.52, 10.05, 10.09], [1.35, 0.02, 3.5], [9.92, 1.16, 4.68], [3.79, 1.27, 1.07], [8.76, 7.36, 3.31], [3.55, 9.07, 4.83], [0.61, 6.6, 6.79], [2.14, 5.52, 1.1], [4.41, 7.32, 0.02], [2.25, 4.31, 6.88], [10.06, 6.78, 0.68], [6.68, 8.45, 4.56], [9.6, 9.81, 2.59], [7.25, 0.28, 4.75], [8.28, 3.94, 8.21], [3.39, 9.09, 2.01], [6.59, 5.62, 3.9], [3.39, 6.68, 5.77], [5.46, 3.32, 7.95], [6.32, 10.76, 7.62], [2.02, 2.01, 5.53], [0.06, 8.86, 8.17], [9.37, 7.03, 8.8], [6.66, 6.04, 6.5], [0.62, 5.71, 9.39]], "W": [[10.07, 1.7, 6.37], [10.06, 7.92, 6.84], [5.81, 1.16, 4.21], [6.85, 4.34, 7.32], [10.48, 7.74, 10.14], [1.26, 4.63, 10.72], [3.64, 8.37, 6.62], [2.67, 3.57, 4.96]], "Zn": [[2.35, 1.34, 2.46], [2.41, 6.46, 4.08], [6.89, 9.65, 6.16], [7.82, 9.16, 2.95], [7.33, 7.2, 8.32], [5.05, 5.88, 5.08], [3.37, 0.82, 10.06], [7.47, 3.87, 3.91], [0.12, 10.59, 9.01], [10.75, 5.15, 5.66], [4.69, 10.36, 1.23], [4.6, 5.59, 10.03], [4.62, 2.89, 1.63], [3.16, 8.62, 9.83], [8.78, 6.03, 1.93], [8.31, 1.99, 9.36], [3.34, 3.42, 8.24], [8.77, 0.04, 0.46], [2.38, 0.77, 6.94], [5.01, 8.48, 3.4], [7.03, 4.74, 10.64], [10.43, 8.29, 3.43], [5.31, 1.41, 7.51], [5.58, 5.65, 2.19], [2.98, 7.26, 1.44]]}}, "density": {"method": "The volume that VASP's r²SCAN+rVV10 gave after the learned potential's quench.", "known_error": "It was 4% from the measured density (root mean square) in 45 oxide glasses and dense films.", "g_per_cm3": 5.97}, "thermal_conductivity": {"method": "Calculated by the harmonic theory of Allen and Feldman, in r²SCAN+rVV10 without spin, by our plane-wave PAW DFT code. That relaxed the cell's atoms again at its volume, to 0.003 eV/Å, and found its force constants by perturbation theory, at 500 eV and Γ. They were interpolated to 4×4×4 wavevectors, with the long-ranged forces of the Born charges. A mode's diffusivity sums its couplings to the others by the heat flux, and we gave that sum's delta function a Gaussian's standard deviation of 0.96 meV, which is four spacings of the lower half of the modes. The modes have Bose–Einstein statistics, and the structure is frozen at every temperature. Anharmonicity, the long free paths of sound waves, any electrons' heat and a film's interfaces are left out.", "known_error": "It usually reads low, and it failed its check on films. For about 55 bulk oxide glasses at room temperature, it gave a median 0.8 of the measured value, and 0.65 to 1.1 for eight in ten. About a quarter of those were measured as diffusivities, which we multiplied by our own heat capacities. For 19 oxide and nitride films the median was 0.8 too, but that range was 0.5 to 1.6, and it predicted the changes between one laboratory's films no better than assuming none. In–Zn and In–Ga–Zn oxides read 0.45 to 0.75, and no oxide of Hf or Zr could be checked. Other temperatures are nearly unchecked, and the cold values can be much lower still, as Si₃N₄'s was at 100 K.", "at_300_k_w_per_m_k": 0.681, "along_x_y_and_z_at_300_k_w_per_m_k": [0.609, 0.711, 0.723], "by_temperature_w_per_m_k": {"100 K": 0.415, "150 K": 0.528, "200 K": 0.6, "250 K": 0.648, "300 K": 0.681, "400 K": 0.722, "500 K": 0.744, "600 K": 0.758}}, "dielectric_response": {"method": "Perturbation theory in r²SCAN+rVV10 by our DFT code, on a shifted 2×2×2 mesh, with the ions' part from the harmonic modes at Γ. One soft mode can dominate that part in a cell.", "known_error": "These weren't themselves checked against measurements. In 356 oxide cells both constants were a median 2% above those of a method in VASP, whose static constant erred by about 25% against measured oxides. That one was 1.6 to 1.8 times too high for five of nine films with much La or Zr, and only 0.4 to 0.6 of the four highest measured constants, those of Nb₂O₅, SrTa₂O₆, LaLuO₃ and a bismuth borate.", "electronic_dielectric_constant": 3.87, "static_dielectric_constant": 13.2, "mean_born_charges_e": {"Ga": 3.02, "O": -1.96, "W": 4.96, "Zn": 2.23}}, "run_times": ["r²SCAN+rVV10 relaxation, perturbation theory with a field and Allen–Feldman sums in our DFT code (102 atoms): 656 s on 16 vCPUs (AMD EPYC)."]}